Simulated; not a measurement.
{"material": "amorphous SiO₂/largely crystalline HfO₂ with an oxide layer of 50% Al and 50% Mg", "family": "dipole layers between amorphous silica and largely crystalline hafnia", "design": {"dopant": "Al", "codopant": "Mg", "share": 50}, "added_cations_1e14_per_cm2": {"Al": 3.63, "Mg": 3.63}, "method": "Learned potentials made this structure. NEP89 quenched the two films, and PET-MAD relaxed them, and then, with every mass set to 25 u, melted the middle of the stack at 5000 K, held it at 3200 K for 4.5 ps, cooled it to 1400 K in 9 ps and then to 100 K, and relaxed it. r²SCAN at 500 eV (PAW, Γ point, dipole correction) then relaxed it for up to 12 steps, towards 0.12 eV/Å. Atoms tagged 0 stayed where the potentials put them, and those tagged 2 moved as one body. The undoped stacks' and crystalline oxides' values were calculated beforehand in the DFT code, with the same PAW files. A threshold shift is the vacuum step of a blank, which is the same stack with a layer of HfO₂, less this stack's.", "check_against_measurements": "This method missed its check: for six elements, differences between mean shifts were 0.32 V off, where 0.25 was allowed and predicting no change gives 0.44. That supports a large change's direction, and not its size. The other quantities are unchecked. Measured with Al alone, in other stacks: +40 mV for each 10¹⁴/cm² (Suarez-Segovia et al., IEEE Electron Device Letters), and +0.12 V for 0.56 nm of its oxide (Zheng et al., IEEE Transactions on Electron Devices, 2022).", "limits": "There is no silicon channel, gate metal or fixed charge, and the layer was put at the interface by hand. The potentials have no explicit long-range electrostatics. PET-MAD's energies favour large dipoles more than r²SCAN's do, so it probably exaggerates differences between layers. The slab's free faces can set its gap. The melt's height is fixed by an assumed volume for each oxide, which the added thickness mostly repeats.", "note": "This is one small glass. Its step scatters from glass to glass by 0.6 to 1.2 V, depending on the layer, so only the mean of many is a prediction. A state's shares are as the DFT code divides it among the atoms, and another division would give other shares.", "zero_of_the_shifts": "The blank only adds HfO₂ to HfO₂, which should shift nothing, yet its vacuum step lies 0.26 ± 0.05 V from that of the stack with no layer, for an unknown cause. So the zero of these shifts is unsure by about that much, and those from the blank were mostly more negative than the measured ones.", "threshold_shift_of_all_cells_V": {"mean": -0.264, "standard_error": 0.083, "cells": 128, "mean_from_the_stack_with_no_layer": 0.0}, "r2SCAN": {"vacuum_step_hafnia_less_silica_eV": -2.11, "slab_gap_eV": 3.821, "highest_filled_state_shares": {"Si": 0.04, "O": 0.95, "Hf": 0.0, "Al": 0.0, "Mg": 0.02}, "lowest_empty_state_shares": {"Si": 0.0, "O": 0.39, "Hf": 0.61, "Al": 0.0, "Mg": 0.0}, "threshold_shift_V": -0.195, "largest_force_left_eV_per_angstrom": 0.079, "dopants": {"Al": {"effective_coordination_number": 3.92, "oxygen_bond_angstrom": 1.762, "share_of_its_oxygens_on_Si": 0.44, "share_of_its_oxygens_on_Hf": 0.62}, "Mg": {"effective_coordination_number": 3.71, "oxygen_bond_angstrom": 2.002, "share_of_its_oxygens_on_Si": 0.64, "share_of_its_oxygens_on_Hf": 0.64}}, "Si_O_Si_bridges": 40, "oxygens_on_one_Si": 16, "O_O_bonds": 0}, "structure_from_the_learned_potentials": {"cell_angstrom": [10.5, 10.5, 28.0], "elements": "Si O Si Si Si O O Si O O Si O O O O O Si O Si O O O O Si O Si Si O O O O Si O O O Si Si Si O O O Si Si Si Si O Si O O O O O O Si O O Si O O O O O O O O O Si O O Si O O Hf Hf O O O O Hf O Hf O O O O O O O Hf O O O O Hf Hf O O O Hf Hf O O Hf Hf O O O Hf O O O O O O O Hf Hf O Hf O O O O O O O O Hf O Hf O Hf Hf O O Hf O Hf O Hf O Hf Hf O Al Mg Mg O O O Mg O O O Al O O Al O Mg Al O", "tags": "000101000001100001110101011000110100001110110110101011000011010011101011212221211122111211212222122122212211221122212211112211121211211221221111111111111111111111", "positions_angstrom": [[4.517, 4.554, 6.06], [3.075, 4.313, 6.753], [4.161, 9.939, 6.077], [6.992, 2.054, 11.03], [8.043, 7.101, 6.142], [1.144, 9.634, 15.349], [4.951, 3.144, 5.403], [3.866, 0.668, 8.558], [1.1, 3.578, 8.42], [8.564, 9.489, 8.508], [5.426, 1.963, 6.42], [8.266, 2.596, 11.948], [9.104, 5.078, 12.749], [9.339, 2.092, 8.148], [1.422, 2.11, 6.312], [8.844, 5.83, 5.546], [1.598, 0.598, 6.893], [6.6, 3.282, 10.058], [1.05, 2.886, 13.789], [7.182, 8.494, 10.72], [9.036, 8.365, 6.204], [4.114, 0.472, 10.103], [6.899, 2.22, 6.986], [1.876, 7.397, 11.83], [2.257, 0.732, 8.372], [6.062, 8.491, 11.944], [8.093, 9.689, 10.065], [7.51, 6.721, 7.64], [4.508, 1.939, 7.774], [8.569, 0.456, 6.251], [0.252, 9.668, 13.039], [9.865, 8.605, 12.205], [5.689, 4.797, 7.166], [4.074, 3.998, 10.516], [2.621, 10.382, 5.857], [6.006, 6.187, 7.939], [9.541, 4.578, 6.261], [8.461, 1.982, 6.767], [2.173, 8.674, 10.923], [5.836, 5.797, 9.507], [9.421, 9.533, 10.975], [9.264, 9.726, 7.041], [5.575, 4.518, 10.541], [0.333, 0.11, 14.352], [1.624, 3.633, 6.867], [0.34, 3.101, 12.319], [9.395, 3.74, 11.858], [5.227, 0.574, 5.605], [4.709, 8.327, 11.14], [0.638, 4.596, 6.002], [2.482, 7.582, 13.384], [5.017, 7.252, 7.218], [7.449, 0.689, 10.252], [5.224, 0.609, 12.956], [9.304, 4.631, 7.895], [4.519, 5.859, 5.069], [5.155, 7.275, 5.592], [0.322, 10.137, 7.086], [5.726, 1.834, 12.031], [3.735, 10.432, 12.692], [6.736, 7.377, 5.208], [2.017, 7.871, 17.184], [4.384, 8.617, 5.17], [4.37, 9.854, 7.716], [0.257, 7.32, 11.787], [9.779, 3.918, 10.291], [8.954, 6.332, 13.875], [8.979, 3.137, 5.745], [5.211, 1.07, 14.484], [10.008, 3.449, 8.78], [2.397, 3.736, 13.445], [8.784, 7.825, 13.167], [3.747, 2.954, 21.411], [1.912, 6.708, 18.763], [8.99, 1.543, 20.926], [3.749, 1.582, 22.886], [2.0, 4.072, 21.109], [3.694, 8.052, 19.207], [0.248, 2.957, 21.406], [8.733, 3.327, 17.259], [3.972, 4.587, 16.731], [0.026, 3.372, 14.968], [5.496, 1.543, 20.925], [3.745, 6.841, 22.856], [5.614, 8.577, 17.654], [0.258, 7.855, 19.348], [7.225, 2.906, 19.286], [2.002, 9.328, 21.097], [5.549, 6.892, 18.672], [2.424, 5.488, 15.599], [7.248, 4.402, 22.93], [9.018, 7.924, 17.159], [3.744, 4.399, 22.931], [0.251, 8.212, 21.377], [5.496, 5.55, 22.495], [8.996, 4.069, 21.114], [7.42, 8.027, 19.246], [3.754, 9.638, 22.915], [9.001, 0.287, 22.503], [3.549, 9.228, 17.456], [5.496, 4.07, 21.119], [0.25, 4.402, 22.924], [7.25, 8.208, 21.382], [8.543, 2.397, 15.442], [0.247, 6.842, 22.849], [5.493, 6.797, 20.903], [3.848, 2.52, 19.333], [7.731, 9.46, 17.683], [5.505, 9.326, 21.1], [2.0, 6.801, 20.899], [1.39, 1.323, 14.001], [6.323, 9.952, 12.659], [7.245, 1.584, 22.887], [0.252, 9.639, 22.915], [0.25, 1.583, 22.876], [3.098, 5.614, 13.758], [3.752, 8.209, 21.379], [7.245, 6.842, 22.858], [5.885, 7.683, 15.292], [3.666, 5.568, 18.462], [6.925, 9.369, 15.705], [7.475, 6.076, 14.568], [8.992, 6.798, 20.9], [7.254, 9.639, 22.921], [5.607, 3.442, 17.381], [7.265, 3.402, 14.472], [2.32, 0.166, 18.06], [1.999, 5.55, 22.488], [7.268, 1.278, 16.614], [7.245, 2.956, 21.412], [7.344, 5.622, 18.506], [8.903, 1.651, 18.786], [8.997, 5.55, 22.49], [2.447, 3.276, 17.121], [5.397, 6.242, 16.717], [5.503, 0.288, 22.504], [2.004, 1.545, 20.924], [9.143, 6.74, 18.75], [9.0, 9.327, 21.098], [2.003, 0.288, 22.501], [7.135, 0.359, 19.068], [2.066, 1.986, 18.61], [5.598, 1.681, 18.694], [4.822, 0.495, 17.253], [5.937, 0.397, 15.853], [0.568, 4.884, 16.148], [2.827, 9.353, 14.156], [9.421, 0.743, 14.742], [4.824, 5.048, 14.564], [4.162, 8.778, 15.484], [2.354, 3.986, 11.173], [0.204, 2.522, 19.231], [6.07, 4.919, 12.057], [10.162, 6.372, 14.972], [7.207, 4.026, 17.884], [0.286, 5.669, 17.983], [5.834, 7.581, 13.306], [3.602, 9.63, 11.063], [9.418, 0.081, 17.823], [0.28, 8.025, 16.13], [6.428, 4.778, 13.754], [2.357, 5.839, 11.724]]}, "structure_after_r2SCAN": {"cell_angstrom": [10.5, 10.5, 28.0], "elements": "Si O Si Si Si O O Si O O Si O O O O O Si O Si O O O O Si O Si Si O O O O Si O O O Si Si Si O O O Si Si Si Si O Si O O O O O O Si O O Si O O O O O O O O O Si O O Si O O Hf Hf O O O O Hf O Hf O O O O O O O Hf O O O O Hf Hf O O O Hf Hf O O Hf Hf O O O Hf O O O O O O O Hf Hf O Hf O O O O O O O O Hf O Hf O Hf Hf O O Hf O Hf O Hf O Hf Hf O Al Mg Mg O O O Mg O O O Al O O Al O Mg Al O", "tags": "000101000001100001110101011000110100001110110110101011000011010011101011212221211122111211212222122122212211221122212211112211121211211221221111111111111111111111", "positions_angstrom": [[4.517, 4.554, 6.06], [3.075, 4.313, 6.753], [4.161, 9.939, 6.077], [7.431, 2.038, 11.1], [8.043, 7.101, 6.142], [1.706, 9.696, 15.076], [4.951, 3.144, 5.403], [3.866, 0.668, 8.558], [1.1, 3.578, 8.42], [8.564, 9.489, 8.508], [5.426, 1.963, 6.42], [8.713, 2.565, 12.02], [9.461, 5.13, 12.695], [9.339, 2.092, 8.148], [1.422, 2.11, 6.312], [8.844, 5.83, 5.546], [1.598, 0.598, 6.893], [7.022, 3.305, 10.17], [1.634, 2.987, 13.595], [7.531, 8.459, 10.851], [9.036, 8.365, 6.204], [4.21, 0.56, 10.087], [6.899, 2.22, 6.986], [2.388, 7.373, 11.784], [2.257, 0.732, 8.372], [6.354, 8.458, 11.987], [8.413, 9.615, 10.109], [7.51, 6.721, 7.64], [4.508, 1.939, 7.774], [8.569, 0.456, 6.251], [0.663, 9.759, 12.795], [10.364, 8.56, 12.079], [5.689, 4.797, 7.166], [4.405, 3.765, 10.419], [2.621, 10.382, 5.857], [6.006, 6.187, 7.939], [9.541, 4.578, 6.261], [8.461, 1.982, 6.767], [2.52, 8.693, 10.899], [5.964, 5.757, 9.52], [9.861, 9.284, 10.742], [9.264, 9.726, 7.041], [5.831, 4.436, 10.525], [0.885, 0.181, 14.093], [1.624, 3.633, 6.867], [0.82, 3.292, 12.171], [9.773, 3.774, 11.849], [5.227, 0.574, 5.605], [5.05, 8.44, 11.105], [0.638, 4.596, 6.002], [3.076, 7.534, 13.297], [5.017, 7.252, 7.218], [7.896, 0.64, 10.411], [5.612, 0.604, 13.008], [9.304, 4.631, 7.895], [4.519, 5.859, 5.069], [5.155, 7.275, 5.592], [0.322, 10.137, 7.086], [6.14, 1.759, 12.026], [4.131, 10.46, 12.708], [6.736, 7.377, 5.208], [2.774, 8.056, 17.006], [4.384, 8.617, 5.17], [4.37, 9.854, 7.716], [0.768, 7.226, 11.855], [9.878, 3.98, 10.27], [9.477, 6.397, 13.812], [8.979, 3.137, 5.745], [5.658, 1.181, 14.491], [10.008, 3.449, 8.78], [2.973, 3.826, 13.238], [9.27, 7.876, 13.101], [4.567, 3.164, 21.256], [2.679, 6.9, 18.593], [9.81, 1.754, 20.771], [4.569, 1.792, 22.73], [2.82, 4.282, 20.954], [4.472, 8.268, 19.065], [1.068, 3.168, 21.251], [9.5, 3.486, 17.119], [4.69, 4.727, 16.548], [0.698, 3.461, 14.837], [6.316, 1.754, 20.77], [4.565, 7.052, 22.701], [6.405, 8.711, 17.484], [1.048, 8.06, 19.192], [8.041, 3.132, 19.142], [2.822, 9.539, 20.942], [6.3, 7.045, 18.505], [3.196, 5.614, 15.333], [8.068, 4.613, 22.775], [9.786, 8.165, 17.002], [4.564, 4.61, 22.776], [1.071, 8.422, 21.222], [6.316, 5.76, 22.34], [9.816, 4.279, 20.959], [8.238, 8.257, 19.094], [4.573, 9.848, 22.76], [9.82, 0.498, 22.348], [4.281, 9.422, 17.36], [6.315, 4.28, 20.964], [1.07, 4.612, 22.769], [8.07, 8.419, 21.226], [9.25, 2.49, 15.347], [1.067, 7.052, 22.694], [6.313, 7.007, 20.748], [4.645, 2.713, 19.178], [8.503, 9.704, 17.509], [6.325, 9.537, 20.945], [2.82, 7.012, 20.744], [1.905, 1.407, 13.693], [6.64, 9.841, 12.848], [8.065, 1.794, 22.732], [1.072, 9.85, 22.76], [1.07, 1.793, 22.721], [3.973, 5.611, 13.482], [4.572, 8.42, 21.224], [8.065, 7.052, 22.703], [6.557, 7.884, 15.209], [4.429, 5.784, 18.317], [7.628, 9.575, 15.566], [7.983, 6.189, 14.493], [9.812, 7.009, 20.745], [8.074, 9.849, 22.766], [6.375, 3.659, 17.282], [7.976, 3.502, 14.392], [3.022, 0.35, 17.891], [2.819, 5.76, 22.333], [7.898, 1.458, 16.504], [8.065, 3.166, 21.257], [8.116, 5.839, 18.302], [9.719, 1.881, 18.652], [9.817, 5.76, 22.335], [3.154, 3.451, 16.971], [6.069, 6.439, 16.534], [6.323, 0.498, 22.349], [2.823, 1.756, 20.769], [9.914, 6.98, 18.586], [9.82, 9.537, 20.943], [2.823, 0.498, 22.346], [7.975, 0.576, 18.944], [2.86, 2.17, 18.47], [6.41, 1.893, 18.554], [5.566, 0.637, 17.232], [6.582, 0.551, 15.76], [1.344, 5.002, 15.952], [3.405, 9.263, 14.134], [10.008, 0.836, 14.57], [5.477, 4.802, 14.607], [4.855, 8.997, 15.402], [2.7, 4.023, 11.071], [1.019, 2.749, 19.095], [6.146, 4.906, 12.119], [10.716, 6.412, 14.861], [7.989, 4.224, 17.724], [1.054, 5.901, 17.773], [6.069, 7.429, 13.266], [3.897, 9.705, 11.073], [10.177, 0.383, 17.562], [0.995, 8.085, 15.952], [7.004, 4.795, 13.714], [2.987, 5.887, 11.528]]}, "run_times": ["melt and quench of 2 cells with the learned potential PET-MAD, 64 runs (162 atoms): 2,383 to 5,736 s each on 4 vCPUs (AMD EPYC, Intel Xeon).", "r²SCAN relaxation, 128 runs (162 atoms): 90 to 1,083 s each on 16 vCPUs (AMD EPYC, Intel Xeon).", "HSE06 single point, 4 runs (162 atoms): 473 to 665 s each on 16 vCPUs (AMD EPYC, Intel Xeon)."]}